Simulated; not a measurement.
{"material": "amorphous Sn₈Te₈₅S₇", "family": "selector and phase-change alloys", "design": {"base": "Te", "second": "Sn", "second_percent": 8, "third": "S", "third_percent": 7, "fourth": null, "fourth_percent": 0}, "nominal_atomic_percent": {"S": 7.0, "Sn": 8.0, "Te": 85.0}, "method": "One cell of this glass, which learned potentials quenched from the melt and DFT then relaxed. One cell's values scatter about the glass's. The melts were cooled under a load, which was chosen to bring six trial glasses near their measured densities. So fast a quench leaves more disorder than a real glass has, and the composition may really crystallise or unmix. VASP then calculated the cells in r²SCAN+rVV10 at one k-point, without spin. A learned potential proposes how the ions follow a strain or a field, and directions in which it slides are pinned. That can leave one cell's modulus a fifth too high. The moduli are Voigt's averages, an upper bound. Neighbours are counted within 0.4 Å of the sum of their covalent radii but not across four-membered rings, and their means are over the atoms. The mean bond length averages each kind of bond's median. The formation energy is from the elements' crystals and molecules, with no correction. The electrons' responses are plain r²SCAN's. The spectrum is of independent electrons on a finer mesh, with the empty bands raised by HSE06's shift. Tauc's line is fitted where α is 100,000 to 400,000 per cm. The index is at 1550 nm, from that spectrum alone. The index leaves out the defects' absorption, below the Tauc gap or under 0.25 eV in r²SCAN. A nearly gapless cell's index can be a fifth from the others'.", "check_against_measurements": {"summary": "Against measurements on chalcogenide films and glasses, this method's mean error, and its root-mean-square error in a change, were: density 3% low and 4% (32 cases, and 1 with no value); Young's modulus 14% low and 20% (32 cases); index 7% high and 11% (18 cases); dielectric constant κ 4% high and 24% (8 cases, and 2 with no value); Tauc gap 22% low and 29% (27 cases). Over amorphous materials of all sorts, they were 1% high and 2% for 50 bond lengths, and 1% high and 13% for 53 coordination numbers. Between like materials the Tauc gap did no better than predicting no change. There were too few cases to judge dielectric constant κ. No formation energy or thermal conductivity was compared.", "properties": {"density": {"bar": "met", "least_change_taken_as_resolved": "10%"}, "Young's modulus": {"bar": "missed, with an error in a change of 20%, against a bar of 13% and 44% for predicting no change", "least_change_taken_as_resolved": "22%"}, "refractive index": {"bar": "missed, with an error in a change of 11%, against a bar of 3.5% and 22% for predicting no change", "least_change_taken_as_resolved": "13%"}, "mean bond length": {"bar": "missed, with an error in a change of 2.7% among films, against a bar of 2% and 22% for predicting no change", "least_change_taken_as_resolved": "4%"}, "mean coordination number": {"bar": "missed, with an error in a change of 13% (15% among films), against a bar of 10% and 69% for predicting no change", "least_change_taken_as_resolved": "17%"}}, "failed": {"Tauc gap, between like materials": "an error in a change of 29%, against a bar of 9% and 24% for predicting no change"}}, "atoms_in_the_cell": {"S": 7, "Sn": 8, "Te": 85}, "density_g_per_cm3": 5.533, "youngs_modulus_gpa": 17.524, "mean_coordination": 2.44, "mean_bond_length_angstrom": 2.8, "formation_energy_ev_per_atom": 0.063, "refractive_index": 5.012, "tauc_gap_ev": 0.463, "bulk_modulus_gpa": 14.879, "shear_modulus_gpa": 6.721, "hse06_gap_between_levels_at_gamma_ev": 0.558, "failures": ["It gave no response to a field. Its gap in r²SCAN is under 0.25 eV, which is too narrow for a finite field."], "structure_from_the_learned_potential": {"cubic_cell_side_angstrom": 15.046, "positions_angstrom": {"S": [[11.461, 12.368, 13.78], [12.354, 13.11, 2.266], [7.765, 13.859, 4.844], [5.449, 4.145, 14.28], [8.084, 11.969, 12.142], [9.967, 10.322, 1.302], [4.267, 12.426, 4.139]], "Sn": [[9.099, 11.823, 14.434], [6.074, 13.633, 2.982], [8.5, 14.235, 11.441], [12.381, 10.909, 0.937], [11.794, 14.522, 0.146], [2.561, 13.945, 4.936], [7.36, 1.361, 5.106], [4.868, 4.781, 11.932]], "Te": [[8.282, 1.18, 13.394], [7.723, 7.005, 2.03], [13.223, 10.426, 8.334], [6.923, 14.518, 9.072], [6.593, 4.799, 5.141], [11.462, 4.426, 9.767], [11.548, 1.434, 12.384], [11.893, 2.554, 0.051], [4.199, 13.318, 8.632], [12.603, 13.57, 6.842], [12.695, 8.456, 14.138], [5.951, 3.453, 7.712], [6.54, 10.988, 7.286], [13.506, 6.333, 9.47], [14.67, 14.808, 14.603], [13.794, 4.737, 14.857], [10.063, 7.858, 11.262], [1.551, 3.762, 8.505], [1.119, 8.275, 6.376], [10.071, 13.469, 3.444], [7.612, 3.137, 1.215], [12.183, 11.217, 10.788], [13.73, 2.063, 9.059], [0.318, 7.44, 0.124], [3.061, 9.915, 13.847], [7.015, 10.761, 2.864], [4.03, 5.31, 8.446], [1.194, 3.153, 14.958], [0.817, 14.293, 2.786], [0.477, 2.441, 2.722], [14.954, 14.888, 7.844], [3.955, 5.784, 4.725], [14.111, 7.048, 2.969], [2.832, 1.126, 8.561], [8.375, 2.934, 11.031], [6.677, 7.131, 7.272], [6.754, 9.051, 9.382], [11.932, 6.112, 12.57], [5.674, 2.269, 10.684], [9.427, 2.315, 3.197], [10.475, 11.232, 5.248], [8.197, 9.073, 5.675], [3.516, 1.004, 14.708], [1.725, 12.305, 7.173], [3.108, 8.619, 1.878], [1.577, 7.504, 9.025], [5.508, 13.532, 14.976], [3.218, 10.041, 6.048], [10.8, 14.477, 9.793], [9.764, 8.895, 13.966], [3.334, 13.212, 11.437], [9.348, 5.755, 8.392], [1.407, 7.124, 12.458], [5.186, 1.308, 2.998], [3.555, 10.22, 11.09], [11.79, 5.833, 1.979], [9.638, 4.15, 6.095], [0.911, 10.062, 10.084], [14.48, 12.767, 11.038], [5.098, 8.532, 3.783], [1.901, 4.414, 12.152], [10.667, 9.425, 7.611], [11.364, 0.795, 5.917], [13.169, 4.014, 5.943], [7.308, 6.541, 11.356], [14.274, 1.431, 11.771], [3.849, 1.235, 5.767], [13.138, 6.656, 6.738], [8.789, 12.49, 8.236], [14.827, 12.177, 13.778], [9.93, 7.163, 3.833], [14.766, 10.669, 4.487], [4.612, 6.301, 0.319], [2.842, 12.718, 14.465], [2.836, 1.066, 12.022], [5.931, 8.148, 13.093], [0.875, 3.61, 5.685], [3.26, 4.662, 2.328], [12.809, 1.948, 2.837], [8.687, 14.348, 0.771], [9.833, 1.685, 8.152], [6.396, 10.769, 0.204], [9.016, 5.334, 0.235], [12.391, 9.311, 3.819], [0.978, 11.53, 2.197]]}}, "structure_relaxed_by_dft": {"cubic_cell_side_angstrom": 15.336, "positions_angstrom": {"S": [[11.832, 12.647, 13.81], [12.613, 13.667, 1.968], [7.945, 14.145, 4.646], [5.486, 4.05, 14.74], [8.426, 12.219, 12.348], [10.293, 10.675, 0.94], [4.356, 12.569, 4.417]], "Sn": [[9.448, 12.245, 14.622], [5.97, 13.888, 3.172], [8.816, 14.452, 11.427], [12.726, 11.257, 0.745], [12.209, 14.863, 14.997], [2.679, 14.109, 5.292], [7.553, 1.249, 5.347], [4.758, 4.291, 12.449]], "Te": [[8.535, 1.17, 13.32], [7.47, 7.083, 1.783], [13.511, 10.642, 8.334], [7.2, 14.941, 9.096], [6.572, 5.047, 5.084], [11.693, 4.484, 9.974], [11.749, 1.444, 12.57], [12.136, 2.496, 0.019], [4.492, 13.783, 9.202], [12.96, 13.974, 6.878], [13.295, 8.498, 14.352], [5.959, 3.724, 7.597], [6.7, 11.332, 7.488], [13.663, 6.502, 9.679], [15.062, 14.944, 14.86], [14.062, 4.625, 15.065], [10.656, 8.219, 11.609], [1.593, 3.775, 8.732], [1.278, 8.339, 6.751], [10.412, 13.95, 3.063], [7.881, 3.119, 1.344], [12.79, 11.726, 10.828], [14.012, 2.042, 9.204], [0.156, 7.339, 0.237], [3.352, 9.993, 14.136], [7.228, 11.11, 2.766], [3.938, 5.4, 8.493], [1.055, 3.143, 0.061], [0.811, 14.4, 3.221], [0.356, 2.482, 2.78], [15.31, 15.057, 8.075], [4.029, 6.177, 4.582], [14.371, 7.104, 2.995], [3.0, 1.041, 9.102], [8.519, 3.274, 11.052], [6.808, 7.324, 7.334], [6.984, 9.336, 9.378], [12.311, 6.284, 12.731], [5.92, 2.402, 10.626], [9.57, 2.55, 3.502], [10.691, 11.686, 5.033], [8.224, 9.11, 5.571], [3.284, 0.614, 0.338], [1.809, 12.446, 7.397], [3.245, 8.869, 1.686], [1.442, 7.553, 9.498], [5.463, 13.88, 0.171], [3.323, 10.161, 6.584], [11.16, 14.666, 9.811], [9.14, 8.456, 13.9], [3.608, 13.459, 11.923], [9.304, 5.517, 8.848], [1.526, 7.114, 12.635], [5.241, 1.326, 3.452], [3.553, 10.536, 11.193], [12.185, 5.548, 2.926], [9.588, 4.221, 6.338], [0.896, 10.15, 10.474], [15.14, 13.202, 11.157], [5.349, 8.964, 3.527], [1.92, 4.408, 12.431], [10.899, 10.079, 7.564], [11.601, 0.845, 6.043], [13.658, 4.069, 6.309], [5.683, 6.63, 11.148], [14.473, 1.702, 11.894], [3.986, 1.101, 6.254], [13.372, 6.75, 6.903], [9.095, 12.648, 8.279], [15.252, 12.389, 13.889], [9.561, 7.449, 3.75], [14.876, 10.523, 4.671], [4.525, 6.266, 0.289], [2.855, 12.647, 14.882], [3.422, 1.006, 12.938], [6.399, 8.27, 13.216], [1.021, 3.678, 5.988], [3.005, 4.972, 2.291], [12.938, 2.649, 2.954], [9.139, 14.797, 0.508], [9.983, 1.54, 8.299], [6.749, 11.192, 0.08], [9.028, 5.36, 0.222], [12.318, 9.822, 3.71], [1.011, 11.686, 2.676]]}}, "run_times": ["melt and quench on a learned NEP in LAMMPS, and an anneal on PET-MAD-S 1.6, 6 runs (100 atoms): 823 to 995 s each on 4 vCPUs (AMD EPYC).", "r²SCAN+rVV10 relaxation in VASP, 6 runs (100 atoms): 1,017 to 2,514 s each on 16 vCPUs (AMD EPYC, Intel Xeon).", "r²SCAN response to a field in VASP, with no result, 3 runs: 103 to 10,444 s each on 16 vCPUs (AMD EPYC, Intel Xeon).", "r²SCAN+rVV10 elastic constants in VASP, 5 runs (100 atoms): 1,126 to 1,966 s each on 16 vCPUs (AMD EPYC, Intel Xeon).", "HSE06 levels in VASP, 4 runs (100 atoms): 219 to 490 s each on 16 vCPUs (AMD EPYC, Intel Xeon).", "r²SCAN optical spectrum in VASP, 4 runs (100 atoms): 561 to 960 s each on 16 vCPUs (AMD EPYC).", "r²SCAN response to a field in VASP (100 atoms): 15,809 s on 16 vCPUs (AMD EPYC).", "r²SCAN+rVV10 elastic constants in VASP, with no result: 210 s on 16 vCPUs (AMD EPYC)."]}